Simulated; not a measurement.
{"formula": "Rb2NiCrSe4", "space_group": "Fddd", "property": "band gap", "method": {"name": "HSE06, without phonons or spin–orbit coupling", "program": "dft", "known_error": "In our tests on 44 magnetic insulators of 3d metals, HSE06 missed the measured gap, mostly an edge of absorption, by 0.7 eV on average, and was usually too wide."}, "notes": ["Whether the gap is direct is judged in the zone of the magnetic cell, which is twice as large as the crystal's primitive cell and folds its bands.", "HSE06 can open a false gap in a magnetic chalcogenide, pnictide or intermetallic compound of V, Cr, Fe, Co or Ni that is really a metal, or make a real gap far too wide: in one of our tests three times the measured one.", "The remaining notes are on the crystal's structure and ground state.", "r²SCAN's large moments can open a gap in a chalcogenide or pnictide of Fe, Co or Ni that is really a metal, as FeSe is, though a real gap may also be over twice as wide.", "r²SCAN+rVV10 can choose the wrong magnetic order, or give one to a crystal that really has none."], "caution": "The crystal's structure or ground state is in some doubt; see the notes after the results.", "values": {"band_gap_eV": 1.45, "gap_type": "indirect, but nearly direct", "least_direct_gap_eV": 1.46}, "structure": {"origin_choice": 2, "cell": {"a": 5.56, "b": 13.695, "c": 23.934}, "sites": [["Rb", "16g", 0.125, 0.125, 0.4445], ["Ni", "8a", 0.125, 0.125, 0.125], ["Cr", "8b", 0.125, 0.125, 0.625], ["Se", "32h", 0.1177, 0.2793, 0.9305]], "relaxed_in": "r²SCAN+rVV10", "starting_structure": "a calculated one from the Alexandria database"}, "ground_state": {"method": "r²SCAN+rVV10", "program": "dft", "energy_above_hull_meV_per_atom": 77, "band_gap_eV": 0.45, "magnetic_order": "antiferromagnetic"}, "notes_on_the_results": {"notes": ["The remaining notes are on the crystal's structure and ground state.", "In its magnetic order, a distortion strains the crystal by up to 1.1% and shifts atoms by up to 0.09 Å, which is averaged out in the structure that is given."]}, "run_times": {"this_property": ["HSE06 single point with band energies (32 atoms, 6 k-points, bands at 10 k-points, spin-polarised): 4.9 min on 32 vCPUs (Intel Xeon)."]}}